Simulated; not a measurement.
{"formula": "Na3LaAc2S6", "space_group": "C2/m", "property": "Bader charges", "method": {"name": "r²SCAN+rVV10, with Bader's analysis of the density", "program": "our DFT code", "known_error": "In our tests on over 100 crystals, our DFT code's and VASP's mean charges of an element differed by 0.01 e in the median, and by about 0.3 e at most, in perchlorates, where our DFT code's match a calculation with all the electrons."}, "notes": ["A Bader charge is not an oxidation state: in a salt it's usually smaller, and in an alloy it also counts how the atoms share the space.", "Our own script averages the atoms' charges, and gives any maximum of the density on a bond between two like atoms of a non-metal or metalloid to those atoms.", "The values leave out spin–orbit coupling.", "The remaining notes are on the crystal's structure and ground state.", "The gap in r²SCAN+rVV10 is typically 20 to 30% too narrow, by our tests."], "values": {"mean_charges_e": {"Na": 0.87, "La": 1.92, "Ac": 2.04, "S": -1.43}, "mean_basin_volumes_Å3": {"Na": 9.9, "La": 21.4, "Ac": 24.5, "S": 36.1}}, "structure": {"cell": {"a": 18.098, "b": 4.299, "c": 8.244, "beta": 99.58}, "sites": [["Na", "2a", 0, 0, 0], ["Na", "4i", 0.3355, 0, 0.6679], ["La", "2c", 0, 0, 0.5], ["Ac", "4i", 0.3338, 0, 0.1705], ["S", "4i", 0.1626, 0, 0.5797], ["S", "4i", 0.1669, 0, 0.0804], ["S", "4i", 0.4995, 0, 0.2612]], "relaxed_in": "r²SCAN+rVV10", "starting_structure": "a calculated one from the Alexandria database"}, "ground_state": {"method": "r²SCAN+rVV10", "program": "our DFT code", "energy_above_hull_meV_per_atom": 7, "magnetic_order": "none"}, "run_times": {"this_property": ["Our DFT code, r²SCAN+rVV10 single point with Bader charges (12 atoms, 144 k-points): 17 s on 16 vCPUs (Intel Xeon)."]}}